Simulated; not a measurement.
{"formula": "C3H3KO3", "space_group": "P2_1/c", "property": "electric field gradients and quadrupole couplings", "method": {"name": "r²SCAN+rVV10", "program": "dft", "known_error": "In our tests on 74 crystals, 83 quadrupole couplings of various elements lay typically 10% from the measured ones, and within 25% four times in five, though small ones can be far off."}, "notes": ["The gradients are for atoms at rest. Vzz is the tensor's principal value of largest size. A coupling is the size of eQVzz/h, for the isotope's tabulated quadrupole moment Q (Stone, IAEA, INDC(NDS)-0833, 2021). A site's number counts its element's sites in the structure's order.", "Our tests had no ²H. Where water or a CH₃, NH₃ or NH₄ group turns, a measured coupling is an average, and can be far smaller.", "The remaining notes are on the crystal's structure and ground state.", "The gap in r²SCAN+rVV10 is typically 20 to 30% too narrow, by our tests."], "caution": "Some of these results are doubtful; see the notes after them.", "values": {"sites": {"K": {"Vzz_1e21_V_per_m2": 1.92, "asymmetry": 0.92, "Vzz_axis": "at 71° to its shortest bond (to O)", "isotope": "39K", "quadrupole_coupling_size_MHz": 2.8, "highest_NQR_line_MHz": 1.59}, "H1": {"Vzz_1e21_V_per_m2": 2.71, "asymmetry": 0.01, "isotope": "2H", "quadrupole_coupling_size_MHz": 0.187, "highest_NQR_line_MHz": 0.141}, "H2": {"Vzz_1e21_V_per_m2": 2.8, "asymmetry": 0.03, "isotope": "2H", "quadrupole_coupling_size_MHz": 0.193, "highest_NQR_line_MHz": 0.146}, "H3": {"Vzz_1e21_V_per_m2": 2.79, "asymmetry": 0.04, "isotope": "2H", "quadrupole_coupling_size_MHz": 0.193, "highest_NQR_line_MHz": 0.146}, "C1": {"Vzz_1e21_V_per_m2": 5.63, "asymmetry": 0.15}, "C2": {"Vzz_1e21_V_per_m2": -0.76, "asymmetry": 0.59}, "C3": {"Vzz_1e21_V_per_m2": 3.65, "asymmetry": 0.12}, "O1": {"Vzz_1e21_V_per_m2": -18.6, "asymmetry": 0.39, "isotope": "17O", "quadrupole_coupling_size_MHz": 11.5, "highest_NQR_line_MHz": 3.35}, "O2": {"Vzz_1e21_V_per_m2": -13.7, "asymmetry": 0.32, "isotope": "17O", "quadrupole_coupling_size_MHz": 8.45, "highest_NQR_line_MHz": 2.49}, "O3": {"Vzz_1e21_V_per_m2": -13.5, "asymmetry": 0.39, "isotope": "17O", "quadrupole_coupling_size_MHz": 8.35, "highest_NQR_line_MHz": 2.44}}}, "structure": {"cell": {"a": 3.891, "b": 5.828, "c": 21.342, "beta": 95.84}, "sites": [["K", "4e", 0.1712, 0.1291, 0.1934], ["H", "4e", 0.2241, 0.709, 0.0012], ["H", "4e", 0.3224, 0.5789, 0.5617], ["H", "4e", 0.342, 0.2292, 0.9678], ["C", "4e", 0.3772, 0.5738, 0.093], ["C", "4e", 0.391, 0.7463, 0.5435], ["C", "4e", 0.4012, 0.114, 0.343], ["O", "4e", 0.2009, 0.0984, 0.5855], ["O", "4e", 0.3165, 0.1825, 0.8302], ["O", "4e", 0.3326, 0.5594, 0.8095]], "relaxed_in": "r²SCAN+rVV10", "starting_structure": "a measured one from the Crystallography Open Database"}, "ground_state": {"method": "r²SCAN+rVV10", "program": "dft", "energy_above_hull_meV_per_atom": 174, "magnetic_order": "none"}, "notes_on_the_results": {"notes": ["Where the asymmetry is near 1, Vzz's sign and axis say little.", "The remaining notes are on the crystal's structure and ground state.", "Its volume ends 6% smaller than in the measured structure from which it began. The calculation leaves out thermal and zero-point expansion."]}, "run_times": {"this_property": ["r²SCAN+rVV10 single point with electric field gradients (40 atoms, 80 k-points): 11 s on 16 vCPUs (AMD EPYC)."]}}